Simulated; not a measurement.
{"formula": "MnSn3Br8", "space_group": "R-3m", "property": "effective masses", "method": {"name": "r²SCAN+U+rVV10 without spin–orbit coupling or phonons, as the bare bands' conductivity masses, averaged over each edge's carriers at 300 K", "program": "The DFT code and BoltzTraP2 26.3.1", "known_error": "We have no test on magnets, whose masses depend strongly on the functional and the U."}, "notes": ["A carrier's mass is the harmonic mean over directions.", "The distance to the next band is the least at one k-point, among the states within 0.1 eV of the edge.", "The masses are averaged over magnetic domains.", "Spin–orbit coupling on its heavy atoms can change the masses markedly.", "The moments are held in their order, which a real crystal may have lost at 300 K. Another order, even of nearly the same energy, can halve or double a heavy mass.", "These masses can depend strongly on the U, and with the same U two codes differed by a quarter in one of our tests. Real carriers in such a crystal may hop as small polarons, which are left out.", "The remaining notes are on the crystal's structure and ground state.", "In our tests on five chlorides and bromides, the gap in r²SCAN with a U was up to 1.5 eV too narrow.", "r²SCAN+U+rVV10 can choose the wrong magnetic order, or give one to a crystal that really has none."], "values": {"electron_mass_mₑ": 0.57, "electron_masses_by_direction_mₑ": {"in the ab plane": 0.39, "along c": 15}, "electron_density_of_states_mass_mₑ": 1.2, "effective_density_of_conduction_states_at_300_K_per_cm3": 3.3e+19, "distance_to_the_next_conduction_band_of_its_spin_eV": 0.28, "hole_mass_mₑ": 2.4, "hole_masses_by_direction_mₑ": {"in the ab plane": 2.5, "along c": 2.1}, "hole_density_of_states_mass_mₑ": 5.3, "effective_density_of_valence_states_at_300_K_per_cm3": 3.1e+20, "distance_to_the_next_valence_band_of_its_spin_eV": 0.0}, "structure": {"cell": {"a": 8.438, "c": 18.927}, "sites": [["Mn", "3a", 0, 0, 0], ["Sn", "9e", 0.5, 0, 0], ["Br", "6c", 0, 0, 0.2441], ["Br", "18h", 0.1525, 0.8475, 0.0831]], "relaxed_in": "r²SCAN+U+rVV10 (U = 1.7 eV on Mn)", "starting_structure": "a calculated one from the Alexandria database"}, "ground_state": {"method": "r²SCAN+U+rVV10", "program": "dft", "energy_above_hull_meV_per_atom": 49, "magnetic_order": "antiferromagnetic"}, "notes_on_the_results": {"notes": ["The magnetic cell is twice as large as the crystal's primitive cell. That folds the bands, so the next band can be the same one, brought from another wavevector.", "The remaining notes are on the crystal's structure and ground state.", "The spins lie 8.0 Å or more apart and hardly couple, so they would be paramagnetic at all but the lowest temperatures."]}, "run_times": {"this_property": ["r²SCAN+U+rVV10 single point with band energies, 6 runs (24 atoms, 64 k-points, spin-polarised): from 40 s (bands at 25 k-points) to 4.4 min (bands at 320 k-points) on 16 vCPUs (Intel Xeon), summing to 15 min.", "BoltzTraP2, band interpolation and Boltzmann transport (24 atoms, 18 bands, 699 irreducible k-points): 12 s on 4 vCPUs (AMD EPYC).", "Together these used 4.0 vCPU-hours."]}}